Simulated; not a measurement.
{"formula": "Na2Mg2IO6", "space_group": "C2/m", "property": "magnetic ground state among collinear orders", "method": {"name": "r²SCAN", "program": "dft", "known_error": "On oxides and halides that come out as metals without a U in our tests, it told rightly whether a magnet has a net moment or is an antiferromagnet in 25 of 44, and gave moments to 32 of 38 that have no magnetic order. Its competing phases and elements may have used any of our builds. Put on one zero, their energies agreed within 0.13 meV per atom in nine of ten, but about one magnetic run in fifty ended in another state."}, "notes": ["The moments are spins alone, and a site's is that within a sphere whose radius is about 0.4 of its atom's shortest bond.", "A label such as O1 counts that element's sites, in the structure's order.", "The values with spin–orbit coupling rest on a further run, with no atom moved and the spins started along c. All the others leave it out.", "The polarisation is averaged over about 0.1 eV.", "Without a U, r²SCAN can turn an insulating oxide or halide with moments into a metal.", "r²SCAN can give a metal moments that are too large, or that the real one lacks, and can choose the wrong order."], "caution": "Some of these results are doubtful; see the notes after them.", "values": {"magnetic_order": "ferromagnetic", "kind_of_order_is_decided_in_this_method": true, "net_moment_μB_per_formula_unit": 1.0, "magnetisation_T": 0.086, "site_moments_μB": {"I": 0.11, "O1": 0.13, "O2": 0.13}, "spin_polarisation_at_fermi_level_percent": 48, "with_spin_orbit": {"net_spin_moment_μB_per_formula_unit": 0.99}, "without_it_on_the_same_k_points": {"net_spin_moment_μB_per_formula_unit": 0.99}, "list_of_orders": [{"order": "parallel spins", "energy_meV_per_magnetic_atom": 0}, {"order": "no moments", "energy_meV_per_magnetic_atom": 17.0}]}, "structure": {"cell": {"a": 5.381, "b": 9.149, "c": 5.8, "beta": 109.02}, "sites": [["Na", "4g", 0, 0.1747, 0], ["Mg", "4h", 0, 0.3359, 0.5], ["I", "2c", 0, 0, 0.5], ["O", "4i", 0.2463, 0, 0.3046], ["O", "8j", 0.2227, 0.1629, 0.6963]], "relaxed_in": "r²SCAN", "starting_structure": "a calculated one from the Alexandria database"}, "ground_state": {"method": "r²SCAN", "program": "dft", "energy_above_hull_meV_per_atom": 115}, "notes_on_the_results": {"notes": ["By their coarse meshes of k-points, the list's energies can be several meV off.", "This is the lowest state found from seven collinear starts. The list's distances and energies, per I or O atom, are from rougher runs with fewer k-points, on the structure relaxed from parallel spins. With the two compared states relaxed and with the full k-points, the best other state lies 17.0 meV per I or O atom higher.", "It isn't a half-metal: the majority spin has a gap of 2.98 eV, but the bands that touch have opposite spins."]}}